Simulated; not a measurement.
{"formula": "CdGeN2", "space_group": "I-42d", "property": "surface energy and band edges", "of": {"face": "(1 0 1)", "termination": "half a plane of N, with Cd at 0.53 Å beneath it as cut"}, "method": {"name": "r²SCAN on a slab, with HSE06 for the band edges that are marked so", "program": "dft", "known_error": "In our tests on ten faces, ionisation energies were on average 0.4 eV off in HSE06 and 0.8 in r²SCAN, and up to 1.1 and 1.7 too low (MgO), and seven faces' affinities 0.3 and 0.4 eV off on average, and up to 0.9 and 1.2; the surface energy is untested."}, "notes": ["The band edges are the crystal's own, and leave out the face's states in the gap.", "The cut leaves half of one plane on each side, and a face that ends in a whole plane can have very different values.", "The cut breaks 12.3 Cd–N (2.27 Å) and 4.1 Ge–N (1.86 Å) bonds per nm², for the two new faces together.", "The slab is bare and stoichiometric. A learned potential (PET-OMat) chose its cut and starting positions, from which r²SCAN relaxed it, with its middle held. A reconstruction may have been missed.", "The remaining notes are on the crystal's structure and ground state.", "The gap in r²SCAN is typically 20 to 30% too narrow, by our tests."], "caution": "Some of these results are doubtful; see the notes after them.", "structure": {"cell": {"a": 4.92, "c": 8.624}, "sites": [["Cd", "4a", 0, 0, 0], ["Ge", "4b", 0, 0, 0.5], ["N", "8d", 0.3186, 0.25, 0.125]], "relaxed_in": "r²SCAN", "starting_structure": "a calculated one from the Materials Project", "slab": {"atoms": 80, "thickness_A": 21.4, "surface_cell": {"a": 4.92, "b": 9.93, "gamma": 90.0}}}, "values": {"surface_energy_J_per_m2": 1.8, "ionisation_energy_eV": 5.2, "electron_affinity_eV": 3.97, "ionisation_energy_hse06_eV": 5.58, "electron_affinity_hse06_eV": 3.56, "gap_at_face_eV": 0.95, "filled_surface_states_above_valence_top_eV": 0.28, "tensile_surface_stress_averaged_over_directions_N_per_m": -0.1, "outer_atoms_move_out_from_slab_middle_A": {"N": 0.09}}, "ground_state": {"method": "r²SCAN", "program": "dft", "energy_above_hull_meV_per_atom": 10, "magnetic_order": "none"}, "notes_on_the_results": {"notes": ["Relaxing moves Cd atoms by up to 3.2 Å, so the values are of a face that has rearranged, and may no longer end as it was cut.", "Another cut of this face, which the learned potential puts about as low or lower, wasn't calculated to the end or failed a check.", "The remaining notes are on the crystal's structure and ground state.", "The crystal lies 10 meV per atom above another structure of this formula, one from the Materials Project in space group Pna2_1."]}, "run_times": {"this_property": ["The learned potential PET-OMat, first guess at the structure, which DFT may not use (8 atoms): 8 s on 4 vCPUs (Intel Xeon).", "The learned potential PET-OMat, screening and relaxations of candidate slabs, 3 runs (at most 128 atoms): from 81 s (1 face) to 7.6 min (13 faces) on 16 vCPUs (AMD EPYC), summing to 11 min.", "r²SCAN relaxation in a fixed cell, 6 runs (cell with vacuum): from 13 s (24 atoms, 9 k-points, 5 steps) to 3.1 min (48 atoms, 8 k-points, 22 steps) on 16 vCPUs (Intel Xeon), summing to 6.2 min.", "r²SCAN single point, 10 runs: from 9 s (8 atoms, 288 k-points) to 66 s (8 atoms, 1,760 k-points) on 4 vCPUs, summing to 3.7 min.", "r²SCAN single point, 10 runs: from 15 s (24 atoms, 36 k-points, cell with vacuum) to 6.2 min (80 atoms, 70 k-points, cell with vacuum) on 16 vCPUs (Intel Xeon), summing to 16 min.", "r²SCAN single point with band energies, 3 runs (cell with vacuum): from 49 s (40 atoms, 16 k-points, bands at 38 k-points) to 2.0 min (80 atoms, 15 k-points, bands at 18 k-points) on 16 vCPUs (Intel Xeon), summing to 4.8 min.", "r²SCAN single point with band energies, 2 runs (8 atoms, bands at 1 k-point): 7 s (75 k-points) and 9 s (128 k-points) on 4 vCPUs (Intel Xeon).", "HSE06 single point with band energies (8 atoms, 128 k-points, bands at 1 k-point): 14 s on 16 vCPUs (AMD EPYC).", "HSE06 single point, 3 runs (cell with vacuum): from 64 s (24 atoms, 16 k-points) to 4.3 min (48 atoms, 6 k-points) on 16 vCPUs (Intel Xeon), summing to 6.8 min.", "Together these used 12 vCPU-hours.", "These runs were for 5 cuts of its faces together."]}}